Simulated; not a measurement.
{"formula": "C12H13BrO3", "space_group": "P2_1", "property": "Bader charges", "method": {"name": "r²SCAN+rVV10, with Bader's analysis of the density", "program": "our DFT code", "known_error": "In our tests on over 100 crystals, our DFT code's and VASP's mean charges of an element differed by 0.01 e in the median, and by about 0.3 e at most, in perchlorates, where our DFT code's match a calculation with all the electrons."}, "notes": ["Sites are numbered by element in the order of the structure's list, and are given only where an element's atoms differ by 0.05 e or more.", "A Bader charge is not an oxidation state: in a salt it's usually smaller, and in an alloy it also counts how the atoms share the space.", "Our own script averages the atoms' charges, and gives any maximum of the density on a bond between two like atoms of a non-metal or metalloid to those atoms.", "The remaining notes are on the crystal's structure and ground state.", "In a crystal of molecules, the gap in r²SCAN+rVV10 was typically 35 to 45% narrower than by G₀W₀ in our tests."], "structure": {"cell": {"a": 5.681, "b": 7.561, "c": 12.499, "beta": 100.33}, "sites": [["C", "2a", 0.0151, 0, 0.2008], ["C", "2a", 0.0562, 0.1088, 0.1164], ["C", "2a", 0.0501, 0.6658, 0.2257], ["C", "2a", 0.0776, 0.4556, 0.3897], ["C", "2a", 0.0992, 0.7462, 0.9212], ["C", "2a", 0.1814, 0.5346, 0.7494], ["C", "2a", 0.1765, 0.8454, 0.2352], ["C", "2a", 0.2096, 0.5517, 0.3103], ["C", "2a", 0.2964, 0.7744, 0.8724], ["C", "2a", 0.3257, 0.6508, 0.4963], ["C", "2a", 0.3386, 0.6717, 0.7854], ["C", "2a", 0.3692, 0.6877, 0.3826], ["H", "2a", 0.0279, 0.6109, 0.1438], ["H", "2a", 0.0656, 0.8295, 0.9873], ["H", "2a", 0.1133, 0.9353, 0.6416], ["H", "2a", 0.128, 0.181, 0.7537], ["H", "2a", 0.1001, 0.2214, 0.4583], ["H", "2a", 0.2116, 0.0867, 0.0787], ["H", "2a", 0.2114, 0.4549, 0.6809], ["H", "2a", 0.3218, 0.8443, 0.1873], ["H", "2a", 0.3134, 0.457, 0.2726], ["H", "2a", 0.3247, 0.7714, 0.5438], ["H", "2a", 0.4578, 0.5589, 0.5397], ["H", "2a", 0.4924, 0.6954, 0.747], ["H", "2a", 0.4412, 0.179, 0.624], ["O", "2a", 0.0898, 0.5738, 0.4803], ["O", "2a", 0.1956, 0.2972, 0.4193], ["O", "2a", 0.2775, 0.8585, 0.3481], ["Br", "2a", 0.4844, 0.4555, 0.0693]], "relaxed_in": "r²SCAN+rVV10", "starting_structure": "a measured one from the Crystallography Open Database"}, "values": {"mean_charges_e": {"C": 0.19, "H": 0.09, "O": -1.13, "Br": -0.1}, "charges_of_unlike_sites_e": {"C1": 0.0, "C2": -0.05, "C3": 0.0, "C4": 1.04, "C5": 0.0, "C6": -0.02, "C7": 0.52, "C8": 0.01, "C9": -0.13, "C10": 0.45, "C11": 0.0, "C12": 0.49, "H1": 0.02, "H2": 0.07, "H3": 0.03, "H4": 0.01, "H5": 0.62, "H6": 0.06, "H7": 0.08, "H8": 0.01, "H9": 0.04, "H10": 0.05, "H11": 0.08, "H12": 0.09, "H13": 0.02, "O1": -1.11, "O2": -1.19, "O3": -1.09}, "mean_basin_volumes_Å3": {"C": 8.7, "H": 6.1, "O": 14.7, "Br": 35.0}}, "ground_state": {"method": "r²SCAN+rVV10", "program": "our DFT code", "energy_above_hull_meV_per_atom": 213, "magnetic_order": "none"}, "notes_on_the_results": {"notes": ["The remaining notes are on the crystal's structure and ground state.", "Its volume ends 7% smaller than in the measured structure from which it began. The calculation leaves out thermal and zero-point expansion."]}, "run_times": {"this_property": ["Our DFT code, r²SCAN+rVV10 single point with Bader charges (58 atoms, 72 k-points): 29 s on 16 vCPUs (AMD EPYC)."]}}